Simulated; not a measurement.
{"property": "capture of carriers at a defect's level", "host": "β-Ga₂O₃", "formula": "Ga2O3", "space_group": "C2/m", "defect": "S on a site of O next to an interstitial Li", "symbol": "S_O–Li_i", "level": "(+2/+1)", "lies_on": "site 1 of O's 3 kinds (3 Ga at a mean 1.91 Å in the crystal)", "series": ["Capture at the levels of S_O–Li_i in β-Ga₂O₃", "Capture at the (+2/+1) level of S_O in β-Ga₂O₃, alone and with a neighbouring defect", "Capture at the (+2/+1) level of Li_i in β-Ga₂O₃, alone and with a neighbouring defect"], "method": "Every value is calculated by DFT, and not measured, in our plane-wave PAW DFT code. Each is under its method's name: the screened hybrid HSE06; DD-r²SCAN, which is r²SCAN with a share of 1/ε∞ = 0.265 of unscreened exact exchange; the middle-range hybrid HISS; or plain r²SCAN, whose gap is too narrow. The cell has 170 sites, on r²SCAN's lattice, with one mean-value k-point and smooth cutoffs centred on 510 eV (HSE06 and HISS) and 540 eV (DD-r²SCAN and r²SCAN). Each charge's start came from a search of many sites, shapes and spins in r²SCAN and HSE06, on an earlier build. HSE06 relaxed those starts. To find two states that a downhill path joins, one charge's structure is then given the other charge and relaxed. Each method relaxed both states at those spins, and followed each along the line through the minima, with closed shells kept unpolarised. Lower electronic states were searched for at both minima's structures, and not at the other points. The points take a looser SCF tolerance than the default, which moved a test's energy by under 0.2 meV. Where the carrier leaves its orbital on the defect, the difference of the two curves is extended as a straight line. Levels have Kumagai and Oba's correction (Phys. Rev. B 89, 195205), and count from that method's own band edges. The ions beyond the cell are added, as a second vibration that a point charge displaces, to the relaxation energies, Huang–Rhys factors, light, barriers and cross-sections. Cross-sections follow Alkauskas, Yan and Van de Walle (Phys. Rev. B 90, 075202), on each method's anharmonic curves. All take HSE06's electron–phonon coupling with the bands within 26 meV of the edge, uncorrected for the cell's charge, and a point charge's Sommerfeld factor at HSE06's harmonic mean mass. That analysis is by our own code. There is no spin–orbit coupling, dispersion term, vibrational entropy or narrowing of the gap by vibrations.", "lab_check": {"result": "This kind missed most of the marks that were set before it was compared with measurements. Only its levels passed. The figures are HSE06's, mostly for Si, Ge and GaN, and no gate oxide or silicon nitride was checked.", "levels": "Passed in HSE06 and DD-r²SCAN, and missed in the other two. 55 of 57 were found, and missed by 0.13 eV on average (10% of the gap), and by up to 0.67. DD-r²SCAN's missed by 0.13, HISS's by 0.18 and r²SCAN's by 0.28. Differences within a host missed by 0.14 eV, which is 90% of their mean size, though those over 0.2 eV had the right sign in 93% of pairs. The only three in oxides (Ga₂O₃ and ZnO) were all about 0.4 eV too shallow (34 to 71% of their depth). HSE06's gaps of GaN and AlN are 8% too narrow, and the other hybrids' 5 to 16% too wide. Oxides' gaps may be further off.", "relaxation_energies": "Missed. 20 were too large by 0.17 eV on average (53% of the measured mean), as an offset and not a factor, and the other hybrids' were larger still. In GaN about 0.07 eV of that comes from how the measured ones are defined. Changes within a host were good to 28%, and those over 0.1 eV had the right sign in 96% of pairs. Ten phonon energies were 37% too low, largely as they leave out the ions beyond the cell.", "light": "Missed. All 16 energies were too low, by 0.45 eV on average (17%; DD-r²SCAN's missed by 12% and HISS's by 11%) and by up to 1.3 in ZnO, though changes over 0.2 eV within a host all had the right sign. Ten widths in GaN were within 11% on average, but their order was unreliable.", "cross_sections": "Missed badly. 30 of 44 got a value. The 16 that release under three times their relaxation energy were off by a median factor of 10, and by up to 10⁵. The other 14 were off by a median factor of about 6,000, and by up to 10¹⁰ or more, nearly all too low, as were all 7 at attractive centres.", "barriers": "Missed. The cross-sections' own had a value for only 11, which missed by 0.02 eV on average, or as much as their size. Of the 16 classical barriers on the curves, 8 were under 0.1 eV, and the rest were 0.12 to 2.3 eV. So a high barrier or a small cross-section here doesn't show that the real capture is slow."}, "known_error": "A random sample, of 69 levels of 25 defects, was repeated in HSE06 in a cell about twice as large, at one k-point. In gaps over 2 eV the levels moved by 0.3% of the gap on average, the relaxation energies by 1.5% of their mean and the barriers by 5% of theirs. In narrower gaps those were 1.3%, 7% and 27%, the last mostly in a few cases. Cross-sections typically moved under twofold, but at worst by over 10⁵ (in Ge). By the later, fuller set of those repeats, about one in nine distances between the minima, and one in seven Huang–Rhys factors, moved by 10% or more. Searching 26 crossings in all coordinates changed their barriers by about 20% of their mean, and lowered 5 by over 0.1 eV. In a small cell, VASP's HSE06 repeated 172 sums of the two relaxation energies to 0.3% of their mean in the wider gaps, and to 0.5% in the narrower. In one more it ended in another electronic state, and was 55% higher. A barrier that rests on an extended curve is rough. Searching 61 defects again, with three times the random moves, found a lower state at 7 of their 183 stable charges (4%).", "definitions": "Q is the mass-weighted distance along the straight line from the higher charge's minimum (x = 0) to the lower's (x = 1). A charge's relaxation energy is its energy at the other's structure above its own minimum. Its phonon energy is from the cell's curvature along Q about that minimum, and its Huang–Rhys factor counts the phonons in its relaxation. A barrier on the curves is the least classical energy at which the two states meet, with the carrier at its band's edge. Tunnelling or a crossing off the line can make a real activation energy far lower, and a repulsive centre's field adds to it. Marcus's is (released − λ)²/4λ, for the mean relaxation energy λ, where the two are within twofold. A capture is inverted if it releases more than the final charge's relaxation energy. Light's energies are vertical ones, between the level and that band's edge. They're given where they lie in the gap and both charges keep the carrier on the defect, and don't show that it glows. A width is at half height, for a Gaussian. It takes one vibration along the line for all those in the cell, and so is narrower than they would give wherever soft and stiff ones both take part. A cross-section is for direct capture by many phonons alone, into one final structure, and is the coefficient over √(3kT/m), with the density-of-states mass. It leaves out capture through excited or hydrogen-like states, other vibrations, Auger capture and light, so a real one can be far larger. The carrier is taken to be in its band, though many oxides trap holes by themselves. A host's atom between the sites, with an empty site beside it, has sometimes just swung aside by about 1 Å, with its bonds whole. A small v is a vacancy.", "notes_with_values_in_HSE06_unless_they_name_another_method": ["In this host HSE06 traps a hole with no defect, about 0.24 eV from its band's edge. So a defect binds one only by as much as its level is deeper than that.", "Some of these results are doubtful; see the notes after them."], "band_gap_eV": {"HSE06": 4.21, "DD-r²SCAN": 5.54, "HISS": 5.39, "r²SCAN": 3.02}, "level_above_valence_band_eV": {"HSE06": 0.78, "DD-r²SCAN": 1.46, "HISS": 1.34, "r²SCAN": 0.11}, "distance_between_the_minima_u½Å": {"HSE06": 2.74, "DD-r²SCAN": 2.91, "HISS": 2.95, "r²SCAN": 2.35}, "longest_move_of_an_atom_Å": {"HSE06": 0.21, "DD-r²SCAN": 0.23, "HISS": 0.24, "r²SCAN": 0.17}, "part_of_each_relaxation_energy_from_ions_beyond_the_cell_eV": 0.3, "states": [{"charge": 2, "net_spin_μB": 1, "structure_in_HSE06": "One Li lies between the sites, with 4 O at 1.74 to 2.21 Å and 3 Ga at 2.29 to 2.61 Å. One S lies 0.36 Å from a 3-fold site of O, with 3 Ga at 2.24 to 2.37 Å and 3 O at 2.78 to 2.89 Å. Those two atoms are 4.64 Å apart.", "relaxation_is_a_rough_one_from_an_extended_curve_in": "r²SCAN", "relaxation_energy_eV": {"HSE06": 0.89, "DD-r²SCAN": 1.0, "HISS": 1.06, "r²SCAN": 0.72}, "phonon_energy_meV": {"HSE06": 26, "DD-r²SCAN": 27, "HISS": 27, "r²SCAN": 25}, "Huang_Rhys_factor": {"HSE06": 26.0, "DD-r²SCAN": 30.0, "HISS": 32.0, "r²SCAN": 20.0}}, {"charge": 1, "net_spin_μB": 0, "structure_in_HSE06": "One Li lies between the sites, with 4 O at 1.74 to 2.23 Å and 3 Ga at 2.30 to 2.60 Å. One S lies 0.43 Å from a 3-fold site of O, with 3 Ga at 2.18 to 2.29 Å and 1 O at 2.82 Å. Those two atoms are 4.63 Å apart.", "relaxation_energy_eV": {"HSE06": 1.02, "DD-r²SCAN": 1.11, "HISS": 1.16, "r²SCAN": 0.85}, "phonon_energy_meV": {"HSE06": 29, "DD-r²SCAN": 29, "HISS": 29, "r²SCAN": 29}, "Huang_Rhys_factor": {"HSE06": 29.0, "DD-r²SCAN": 32.0, "HISS": 33.0, "r²SCAN": 23.0}}], "electron_capture": {"reaction": "S_O–Li_i(+2) + e⁻ → S_O–Li_i(+1)", "centre": "attractive", "energy_released_eV": {"HSE06": 3.43, "DD-r²SCAN": 4.08, "HISS": 4.05, "r²SCAN": 2.91}, "Marcus's_barrier_eV": {"HSE06": 1.6, "DD-r²SCAN": 2.17, "HISS": 1.95, "r²SCAN": 1.43}, "emitted_light_eV": {"HSE06": 2.41, "DD-r²SCAN": 2.97, "HISS": 2.89, "r²SCAN": 2.06}, "its_width_at_0_K_eV": {"HSE06": 0.5, "DD-r²SCAN": 0.51, "HISS": 0.52, "r²SCAN": 0.48}, "absorbed_light_that_frees_the_carrier_eV": {"DD-r²SCAN": 5.08, "HISS": 5.11}, "doubts_on_the_cross_section": "In HSE06 the capture releases over three times its relaxation energy, where one vibration gives far too little, and other routes usually take over. An attractive centre often captures much faster through its hydrogen-like states.", "direct_multiphonon_cross_section_at_300_K_cm²": {"HSE06": "under 1e-24", "DD-r²SCAN": "under 1e-24", "HISS": "under 1e-24", "r²SCAN": 3.4e-24}, "in_HSE06": {"coupling_eV_per_u½Å": 0.014, "coupling_taken_at": "S_O–Li_i(+1)", "Sommerfeld_factor_at_300_K": 15.0}}, "hole_capture": {"reaction": "S_O–Li_i(+1) + h⁺ → S_O–Li_i(+2)", "centre": "repulsive", "energy_released_eV": {"HSE06": 0.78, "DD-r²SCAN": 1.46, "HISS": 1.34, "r²SCAN": 0.11}, "barrier_rests_on_an_extended_curve_in": "r²SCAN", "barrier_on_the_curves_eV": {"HSE06": 0.0, "DD-r²SCAN": 0.07, "HISS": 0.02}, "Marcus's_barrier_eV": {"HSE06": 0.01, "DD-r²SCAN": 0.04, "HISS": 0.01, "r²SCAN": 0.14}, "emitted_light_eV": {"DD-r²SCAN": 0.46, "HISS": 0.28}, "absorbed_light_that_frees_the_carrier_eV": {"HSE06": 1.8, "DD-r²SCAN": 2.57, "HISS": 2.5, "r²SCAN": 0.97}, "doubts_on_the_cross_section": "A point charge overstates the repulsion of so heavy or weakly screened a carrier.", "direct_multiphonon_cross_section_at_300_K_cm²": {"HSE06": 1.8e-19, "DD-r²SCAN": 4.8e-20, "HISS": 1.4e-19, "r²SCAN": 8.1e-22}, "its_range_among_the_hybrids_in_decades": 0.6, "in_HSE06": {"coupling_eV_per_u½Å": 0.02, "coupling_taken_at": "S_O–Li_i(+2)", "Sommerfeld_factor_at_300_K": 1.4e-05, "coefficient_at_300_K_cm³_per_s": 1.1e-12, "cross_section_cm²": {"150 K": 7.2e-21, "450 K": 7.7e-19}, "its_activation_energy_near_300_K_eV": 0.1}}, "agreement_between_methods": {"the_level_lies": {"in the gap's lower half": "HSE06, DD-r²SCAN, HISS and r²SCAN"}, "the_lower_barrier_on_the_curves_is": {"the hole's": "HSE06, DD-r²SCAN, HISS and r²SCAN"}, "the_electron's_capture_is": {"inverted": "HSE06, DD-r²SCAN, HISS and r²SCAN"}, "the_hole's_capture_is": {"not inverted": "HSE06 and r²SCAN", "inverted": "DD-r²SCAN and HISS"}, "range_of_λ_among_the_hybrids_as_percent_of_its_mean": 15}, "atoms_in_HSE06": {"orbital_that_takes_the_carrier": "By Löwdin's projections at x = 0.5 and one k-point, which can make like atoms differ, it has 57% on S1 (mostly p), 9% on O5 (mostly p) and 9% on O6 (mostly p), and 3% on the half of the atoms that is furthest from the defect.", "bonds_and_near_distances_that_change_most_Å_from_+2_to_+1": ["Ga5–S1 2.367 → 2.287", "Ga3–S1 2.343 → 2.265", "O5–Ga7 1.976 → 1.909", "O7–Ga8 2.071 → 2.006", "O6–Ga6 1.966 → 1.903", "Ga1–S1 2.243 → 2.185"], "columns": "atom | place at x = 0, in Å from the defect's middle | move to x = 1, in Å | moments at x = 0 and 1, in μB | Bader charges likewise", "nearest_atoms": ["Li1 | -0.35 -2.29 0.08 | 0.00 -0.01 0.03 | 0.00 0.00 | 0.87 0.87", "S1 | 0.35 2.29 -0.08 | -0.13 0.00 -0.11 | 0.61 0.00 | -0.59 -1.00", "O1 | -1.91 -2.25 0.85 | -0.01 -0.02 0.01 | 0.00 0.00 | -1.40 -1.40", "O2 | 0.71 -3.74 -0.28 | 0.00 0.00 0.01 | 0.00 0.00 | -1.38 -1.38", "O3 | 0.72 -0.86 -0.29 | -0.01 0.00 0.01 | 0.00 0.00 | -1.38 -1.38", "Ga1 | 1.27 2.33 1.97 | -0.07 -0.01 -0.20 | 0.01 0.00 | 1.89 1.85", "Ga2 | 1.19 -2.32 -1.62 | -0.01 0.02 0.01 | 0.00 0.00 | 2.03 2.03", "Ga3 | 1.01 0.62 -1.58 | 0.01 0.05 0.03 | 0.02 0.00 | 1.98 1.95", "Ga4 | -2.47 -2.27 -0.96 | 0.00 0.01 0.00 | 0.00 0.00 | 1.95 1.95", "Ga5 | 0.99 3.98 -1.61 | 0.02 -0.04 0.04 | 0.02 0.00 | 1.98 1.95", "O5 | -1.77 3.79 0.91 | -0.10 0.06 0.05 | 0.09 0.00 | -1.30 -1.34", "O6 | -1.78 0.80 0.91 | -0.10 -0.06 0.05 | 0.08 0.00 | -1.30 -1.33", "O7 | -0.92 3.86 -2.20 | -0.01 0.03 -0.03 | 0.00 0.00 | -1.34 -1.34", "Ga6 | -2.15 -0.72 2.10 | -0.03 -0.01 0.01 | 0.00 0.00 | 2.05 2.05", "Ga7 | -2.10 5.34 2.08 | -0.03 0.01 0.01 | 0.00 0.00 | 2.05 2.05", "Ga8 | -0.76 5.36 -3.61 | 0.00 -0.01 0.01 | 0.00 0.00 | 2.05 2.05"]}, "curves_in_HSE06": {"columns": "x | Q in u½Å | the cell's energy in eV above its own minimum, of S_O–Li_i(+2) | of S_O–Li_i(+1). Brackets mark a point that the curve leaves out, as one charge's electrons are changing their state there or before it, and a dash one that wasn't obtained.", "points": ["-2.02 | -5.53 | 2.600 | 5.918", "-1.48 | -4.06 | 1.401 | 4.154", "-0.98 | -2.67 | 0.603 | 2.699", "-0.48 | -1.31 | 0.143 | 1.545", "0.00 | 0.00 | 0.000 | 0.722", "0.25 | 0.68 | 0.039 | 0.411", "0.75 | 2.05 | 0.339 | 0.047", "1.00 | 2.74 | 0.591 | 0.000", "1.43 | 3.93 | (1.140) | 0.145", "1.88 | 5.15 | (1.712) | 0.607", "2.33 | 6.38 | – | 1.406", "2.80 | 7.66 | – | 2.605"]}, "host_crystal": {"primitive_cell_Å": ["0.0000 3.0398 0.0000", "-1.3888 0.0000 5.6410", "6.1283 -1.5199 0.0022"], "supercell_matrix": [[-2, -2, -1], [-4, 1, 0], [1, -1, -2]], "nearest_image_Å": 12.6, "means_over_directions_in_r²SCAN": {"optical_permittivity": 3.78, "static_permittivity": 11.0, "mean_longitudinal_optical_phonon_meV": 80}, "masses_of_one_band_and_valley_in_HSE06": {"electron": {"density_of_states": 0.27, "harmonic_mean": 0.27}, "hole": {"density_of_states": 3.7, "harmonic_mean": 3.6}}}, "notes_on_the_results": {"notes_with_values_in_HSE06_unless_they_name_another_method": ["S_O–Li_i(+2) is never the lowest charge (a negative U), by at least 0.54 eV: +3 and +1 are equal at 1.32 eV from the valence band's edge.", "In the search for starts this pair at +2 lay above its separated parts at every Fermi level, so there it isn't bound, and would last only while they can't move."]}, "run_times": ["HSE06 relaxation and search for lower electronic states in our DFT code, 3 runs (171 atoms): 22 to 33 s each on one H100.", "HSE06 in our DFT code: both charges' relaxations, the points of both curves, and the searches for lower electronic states (171 atoms): 182 s on one H100.", "HSE06 relaxation of the perfect supercell, and band edges in the primitive cell, in our DFT code (170 atoms): 19 s on one H200.", "HSE06 electron–phonon couplings with the band edges in our DFT code (171 atoms): 172 s on one H100.", "DD-r²SCAN in our DFT code: both charges' relaxations, the points of both curves, and the searches for lower electronic states (171 atoms): 242 s on one H100.", "DD-r²SCAN relaxation of the perfect supercell, and band edges in the primitive cell, in our DFT code (170 atoms): 17 s on one H200.", "HISS in our DFT code: both charges' relaxations, the points of both curves, and the searches for lower electronic states (171 atoms): 258 s on one H100.", "HISS relaxation of the perfect supercell, and band edges in the primitive cell, in our DFT code (170 atoms): 51 s on one H200.", "r²SCAN in our DFT code: both charges' relaxations, the points of both curves, and the searches for lower electronic states (171 atoms): 873 s on 32 vCPUs (Intel Xeon 6975P-C).", "r²SCAN relaxation of the perfect supercell, and band edges in the primitive cell, in our DFT code (170 atoms): 20 s on 32 vCPUs (AMD EPYC)."]}